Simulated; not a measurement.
{"formula": "RbMnPS4", "space_group": "I4/mcm", "property": "band gap", "method": {"name": "HSE06, without phonons or spin–orbit coupling", "program": "dft", "known_error": "In our tests on eight chalcogenides of divalent manganese, HSE06 missed the measured gap by 0.3 eV on average, and was about 1 eV too narrow in the one oxide."}, "notes": ["Whether the gap is direct is judged in the zone of the magnetic cell, which is twice as large as the crystal's primitive cell and folds its bands.", "The remaining notes are on the crystal's structure and ground state.", "r²SCAN+rVV10 can choose the wrong magnetic order, or give one to a crystal that really has none."], "caution": "The crystal's structure or ground state is in some doubt; see the notes after the results.", "structure": {"cell": {"a": 8.229, "c": 12.445}, "sites": [["Rb", "4a", 0, 0, 0.25], ["Mn", "4d", 0, 0.5, 0], ["P", "4b", 0, 0.5, 0.25], ["S", "16l", 0.1391, 0.6391, 0.1481]], "relaxed_in": "r²SCAN+rVV10", "starting_structure": "a calculated one from the Open Quantum Materials Database"}, "values": {"band_gap_eV": 2.44, "gap_type": "indirect, but nearly direct", "least_direct_gap_eV": 2.46}, "ground_state": {"method": "r²SCAN+rVV10", "program": "dft", "energy_above_hull_meV_per_atom": 100, "band_gap_eV": 1.28, "magnetic_order": "antiferromagnetic"}, "notes_on_the_results": {"notes": ["The remaining notes are on the crystal's structure and ground state.", "In rougher runs, whose k-points may differ, another magnetic order lies only 1.9 meV per Mn above the one that is given, and has a gap in r²SCAN+rVV10 that is about 0.4 eV narrower."]}, "run_times": {"this_property": ["HSE06 single point with band energies (28 atoms, 8 k-points, bands at 4 k-points, spin-polarised): 44 s on 32 vCPUs (Intel Xeon)."]}}